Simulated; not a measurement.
{"formula": "LaYS3", "space_group": "Pnma", "property": "band gap under pressure", "method": {"name": "r²SCAN, from cells of slightly less and more volume with the shape and atoms relaxed, at 0 K", "program": "dft", "known_error": "In our tests of r²SCAN on nine mostly stiff crystals without moments, the gap's dE/d ln V was on average 1.0 eV from the measured one and its dE/dP 7 meV per GPa, though a soft crystal's error per GPa can be many times that."}, "notes": ["The remaining notes are on the crystal's structure and ground state.", "The gap in r²SCAN is typically 20 to 30% too narrow, by our tests."], "caution": "The crystal's structure or ground state is in some doubt; see the notes after the results.", "structure": {"cell": {"a": 7.493, "b": 4.056, "c": 15.453}, "sites": [["La", "4c", 0.1425, 0.25, 0.1999], ["Y", "4c", 0.2716, 0.25, 0.9565], ["S", "4c", 0.0127, 0.25, 0.3961], ["S", "4c", 0.1517, 0.25, 0.7851], ["S", "4c", 0.372, 0.25, 0.5599]], "relaxed_in": "r²SCAN", "starting_structure": "a calculated one from the Alexandria database"}, "values": {"gap_slope_with_pressure_meV_per_GPa": -27.2, "gap_slope_with_log_volume_eV": 2.15, "least_direct_gap_slope_with_log_volume_eV": 2.19, "hydrostatic_bulk_modulus_GPa": 79.0}, "ground_state": {"method": "r²SCAN", "program": "dft", "energy_above_hull_meV_per_atom": 8, "band_gap_eV": 1.2, "magnetic_order": "none"}, "notes_on_the_results": {"notes": ["With 2% less and more volume (steps of 0.02 in ln V), and the shape and atoms relaxed, the pressure changes by +1.65 and −1.51 GPa, which is a bulk modulus of 79.0 GPa. Each 1% of volume changes a by 0.41%, b by 0.21% and c by 0.38%.", "The r²SCAN gap changes by −44 meV when squeezed and by +42 meV when stretched, so dE/d ln V is 2.15 eV and dE/dP is −27.2 meV per GPa.", "The least direct gap changes by −45 meV when squeezed and by +43 meV when stretched, so its dE/d ln V is 2.19 eV and its dE/dP is −27.7 meV per GPa.", "The remaining notes are on the crystal's structure and ground state.", "The crystal lies 8 meV per atom above another structure of this formula, one from the Materials Project in space group P2_1/m."]}, "run_times": {"this_property": ["r²SCAN relaxation in a fixed cell, 8 runs (20 atoms, 80 k-points): from 15 s (3 steps) to 27 s (5 steps) on 16 vCPUs (AMD EPYC), summing to 2.8 min.", "r²SCAN single point with band energies, 3 runs (20 atoms, 24 k-points, bands at 35 k-points): 11 to 18 s each on 16 vCPUs (AMD EPYC), summing to 42 s.", "Together these used 56 vCPU-minutes."]}}